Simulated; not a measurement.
{"formula": "RaVSi2O7", "space_group": "I4/mmm", "property": "band gap", "method": {"name": "HSE06, without phonons or spin–orbit coupling, but for the values that name the coupling", "program": "dft", "known_error": "In our tests on seven magnetic oxides of Ti or V, HSE06's gap was 0.9 to 2.2 eV wider than the measured one."}, "notes": ["Excitations within a partly filled d shell can absorb light far below this gap.", "That is with the moments along c, and is only an estimate, since a magnet's band edges may be other states in the two methods.", "Coordinates of k are in the reciprocal axes of the conventional cell.", "The remaining notes are on the crystal's structure and ground state.", "Nearly all the compounds of Ra from which the hull is built are copies of like elements' compounds, so a missing competing phase is likelier than usual.", "r²SCAN+U can choose the wrong magnetic order, or give one to a crystal that really has none.", "A U can give moments to a compound with one d electron that really has none, as it does the metal SrVO₃, and VO₂, whose ions really pair."], "values": {"band_gap_eV": 4.16, "gap_type": "direct", "valence_top_at": "zone-boundary point k = (0, 0, 1)", "conduction_bottom_at": "zone-boundary point k = (0, 0, 1)", "least_direct_gap_eV": 4.16, "band_gap_with_spin_orbit_eV": 4.15, "sizes_of_the_largest_moments_within_atomic_spheres_μB": {"V": 0.69}}, "structure": {"cell": {"a": 7.107, "c": 11.582}, "sites": [["Ra", "4d", 0, 0.5, 0.25], ["V", "4e", 0, 0, 0.3421], ["Si", "8h", 0.2245, 0.2245, 0], ["O", "4e", 0, 0, 0.2034], ["O", "8i", 0.2694, 0, 0], ["O", "16m", 0.1889, 0.1889, 0.3829]], "relaxed_in": "r²SCAN+U (U = 1 eV on V)", "starting_structure": "a guess, made by putting other elements into another crystal's structure, with its cell estimated from like compounds, by learned potentials and a fit to DFT's volumes"}, "ground_state": {"method": "r²SCAN+U", "program": "dft", "energy_above_hull_meV_per_atom": 0, "band_gap_eV": 2.5, "band_gap_with_spin_orbit_eV": 2.48, "magnetic_order": "antiferromagnetic"}, "notes_on_the_results": {"notes": ["The gap with spin–orbit coupling is HSE06's, less the 0.01 eV that the coupling takes from the gap in r²SCAN+U on this structure.", "The remaining notes are on the crystal's structure and ground state.", "The crystal's relaxation began in space group I4/m with 22 atoms in the primitive cell, and ended within 0.03 Å of the higher symmetry of space group I4/mmm."]}, "run_times": {"this_property": ["HSE06 single point with band energies (22 atoms, 3×3×3 k-mesh, bands at 6 k-points, spin-polarised): 1.8 min on 32 vCPUs (Intel Xeon)."]}}